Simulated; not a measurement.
{"formula": "Rb2PbPuS4", "space_group": "P2/m", "property": "refractive index and optical absorption", "method": {"name": "r²SCAN+rVV10 by independent particles, moved to HSE06's gap, without excitons, local fields, phonons or spin–orbit coupling", "program": "dft", "known_error": "We have no test on magnets, and in our tests on 54 other crystals with direct gaps over 1.2 eV, it missed the refractive index measured below the gap by 3% on average."}, "notes": ["In a magnet one shift for all transitions is crude, and those within an ion's own shell, which colour many such crystals, are missing. With Pb and Pu, spin–orbit coupling could lower the edge by anything from almost nothing to about 1.2 eV, and no value from this spectrum is corrected for that. If p, d or f levels of Pb and Pu form a band edge, spin–orbit coupling mixes them, which can brighten a weak or forbidden transition, though not one that parity forbids, and can shrink the spread between polarisations. r²SCAN+rVV10 misplaces the f levels of Pu, so the transitions from or to them are unreliable.", "Spin–orbit coupling, which is left out, splits a partly filled f shell, and may change the gap and this spectrum markedly.", "The onsets share the error of HSE06's gap. We have no test on such magnets, and in our tests on four magnetic dioxides of actinides HSE06 missed the measured gap by 0.3 eV on average.", "The remaining notes are on the crystal's structure and ground state.", "A partly filled 5f shell has several states in r²SCAN, and a calculation can end in one that is up to 0.1 eV per atom above the lowest, with another gap and another ranking of the magnetic orders.", "r²SCAN puts the filled 5f levels of plutonium too high and the empty ones too low, so the real gap may be much wider than r²SCAN's.", "r²SCAN+rVV10 can choose the wrong magnetic order, or give one to a crystal that really has none."], "caution": "Some of these results are doubtful; see the notes after them.", "values": {"refractive_index_at_long_wavelengths": 2.49, "electronic_permittivity": 6.18, "refractive_index_at_589_nm": 2.45, "refractive_index_at_589_nm_by_polarisation": {"along b": 2.33, "at 43° from c": 2.38, "at 25° from a": 2.64}, "birefringence_at_long_wavelengths": 0.381, "birefringence_at_589_nm": 0.305, "abbe_number": null, "onset_of_direct_absorption_at_1_per_μm_eV": 1.39, "onset_above_band_gap_eV": 0.35, "onset_of_direct_absorption_at_10_per_μm_eV": 1.82, "direct_absorption_at_589_nm_per_μm": 4.6, "efficiency_of_an_ideal_solar_cell_0.5_μm_thick_by_direct_absorption_percent": 22.6}, "structure": {"cell": {"a": 7.307, "b": 4.178, "c": 7.886, "beta": 107.47}, "sites": [["Rb", "1a", 0, 0, 0], ["Rb", "1e", 0.5, 0.5, 0], ["Pb", "1f", 0, 0.5, 0.5], ["Pu", "1g", 0.5, 0, 0.5], ["S", "2m", 0.2616, 0, 0.6991], ["S", "2n", 0.2889, 0.5, 0.3069]], "relaxed_in": "r²SCAN+rVV10", "starting_structure": "a calculated one from the Alexandria database"}, "ground_state": {"method": "r²SCAN+rVV10", "program": "dft", "energy_above_hull_meV_per_atom": 0, "magnetic_order": "antiferromagnetic"}, "notes_on_the_results": {"notes": ["Every transition is moved up by 0.58 eV, which makes the least direct gap 1.20 eV, as in HSE06. The band gap in HSE06 is 1.03 eV, and without phonons nothing is absorbed between the two.", "The transition across r²SCAN+rVV10's least direct gap is forbidden or nearly so: its Kane energy 2|p|²/m is under 0.01 eV. No transition at that point up to 3.0 eV higher has a mean Kane energy of 1 eV.", "Some polarisation reaches 1 per μm at 1.38 eV, and at 2.16 eV all of them do, a spread of 0.78 eV. The first polarisation lies along b and the last at 31° from c, 90° apart.", "Up to 8 eV, the mean ε₂, smoothed by 0.1 eV, has peaks of 2.2 at 1.9 eV, 8.2 at 4.9 eV and 8.2 at 6.0 eV.", "Light of 589 nm lies above the direct gap, so the index there is the real part of a complex one, which we haven't tested and which can change fast with the wavelength. The mean index rises by 0.0792 from 656 to 486 nm, for an Abbe number of 18.5, which doesn't count, since the crystal absorbs at or near those wavelengths.", "Sunlight (AM1.5G) offers 46.5 mA/cm² above the band gap of 1.03 eV, of which a film 500 nm thick on a mirror, with no reflection at its front, absorbs 33.6 by direct transitions. With only the radiative loss of a perfect absorber with that gap, a film's efficiency would be 22.6%.", "The remaining notes are on the crystal's structure and ground state.", "The ground state's moments on plutonium are the spins alone, without the orbital moments that spin–orbit coupling brings. The real moments on plutonium, and their order, may be quite different, or they may vanish."]}, "run_times": {"this_property": ["HSE06 single point with band energies, 2 runs (16 atoms, 18 k-points, bands at 7 k-points, spin-polarised): 11 to 15 min each on 16 vCPUs.", "PBEsol+U single point, 2 runs (16 atoms, 6 k-points, spin-polarised): 22 to 40 s each on 4 vCPUs (Intel Xeon).", "PBEsol+U search for the lowest filling of the orbitals (16 atoms, 6 k-points, spin-polarised, light settings): 4.1 min on 4 vCPUs (Intel Xeon).", "r²SCAN+rVV10 single point with independent-particle optics, 2 runs (16 atoms, 100 k-points, spin-polarised): 96 s (1 k-point for the optics, 50 empty bands) and 17 min (106 empty bands, k·p interpolation between the k-points) on 16 vCPUs (Intel Xeon).", "Together these used 12 vCPU-hours."]}}